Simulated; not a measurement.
{"formula": "Sr2SiS4", "space_group": "P2_1/m", "property": "surface energy and band edges", "of": {"face": "(0 0 1)", "termination": "Sr, with S at 0.51 Å beneath it as cut"}, "method": {"name": "r²SCAN on a slab, with HSE06 for the band edges that are marked so", "program": "dft", "known_error": "In our tests on ten faces, ionisation energies were on average 0.4 eV off in HSE06 and 0.8 in r²SCAN, and up to 1.1 and 1.7 too low (MgO), and seven faces' affinities 0.3 and 0.4 eV off on average, and up to 0.9 and 1.2; the surface energy is untested."}, "notes": ["The cut breaks 13.6 Sr–S (3.03 to 3.12 Å) bonds per nm², for the two new faces together.", "The slab is bare and stoichiometric. A learned potential (PET-OMat) chose its cut and starting positions, from which r²SCAN relaxed it, with its middle held. A reconstruction may have been missed.", "The remaining notes are on the crystal's structure and ground state.", "The gap in r²SCAN is typically 20 to 30% too narrow, by our tests."], "caution": "The crystal's structure or ground state is in some doubt; see the notes after the results.", "structure": {"cell": {"a": 6.602, "b": 6.659, "c": 8.261, "beta": 108.25}, "sites": [["Sr", "2e", 0.216, 0.25, 0.0482], ["Sr", "2e", 0.2751, 0.25, 0.5707], ["Si", "2e", 0.7788, 0.25, 0.2033], ["S", "2e", 0.5827, 0.25, 0.3644], ["S", "2e", 0.6134, 0.25, 0.9382], ["S", "4f", 0.0101, 0.5016, 0.737]], "relaxed_in": "r²SCAN", "starting_structure": "a calculated one from the Materials Project", "slab": {"atoms": 42, "thickness_A": 23.5, "surface_cell": {"a": 6.6, "b": 6.66, "gamma": 90.0}}}, "values": {"surface_energy_J_per_m2": 0.47, "ionisation_energy_eV": 4.49, "electron_affinity_eV": 1.09, "ionisation_energy_hse06_eV": 4.87, "electron_affinity_hse06_eV": 0.91, "gap_at_face_eV": 3.4, "tensile_surface_stress_averaged_over_directions_N_per_m": 0.2, "outer_atoms_move_out_from_slab_middle_A": {"Sr": -0.41}}, "ground_state": {"method": "r²SCAN", "program": "dft", "energy_above_hull_meV_per_atom": 0, "magnetic_order": "none"}, "notes_on_the_results": {"notes": ["The remaining notes are on the crystal's structure and ground state.", "Learned potentials relaxed some other structures of this formula and put them higher, and DFT didn't calculate them, so one may still be lower."]}, "run_times": {"this_property": ["The learned potential PET-OMat, first guess at the structure, which DFT may not use (14 atoms): 13 s on 4 vCPUs (AMD EPYC).", "The learned potential PET-OMat, screening and relaxations of candidate slabs, 3 runs (at most 128 atoms): from 47 s (1 face) to 5.2 min (13 faces) on 16 vCPUs (Intel Xeon), summing to 7.3 min.", "r²SCAN relaxation in a fixed cell, 6 runs (cell with vacuum): from 12 s (28 atoms, 9 k-points, 5 steps) to 40 s (56 atoms, 6 k-points, 5 steps) on 16 vCPUs (AMD EPYC), summing to 2.5 min.", "r²SCAN single point, 7 runs (cell with vacuum): from 12 s (28 atoms, 12 k-points) to 61 s (56 atoms, 8 k-points) on 16 vCPUs (AMD EPYC), summing to 3.0 min.", "r²SCAN single point, 5 runs: from 13 s (14 atoms, 60 k-points) to 25 s (28 atoms, 4 k-points, cell with vacuum) on 4 vCPUs (AMD EPYC), summing to 85 s.", "r²SCAN single point with band energies, 3 runs (cell with vacuum): from 39 s (42 atoms, 12 k-points, bands at 16 k-points) to 69 s (56 atoms, 8 k-points, bands at 17 k-points) on 16 vCPUs (AMD EPYC), summing to 2.5 min.", "r²SCAN single point with band energies, 2 runs (14 atoms, bands at 1 k-point): 8 s (24 k-points) and 10 s (3×3×3 k-mesh) on 4 vCPUs (AMD EPYC).", "HSE06 single point with band energies (14 atoms, 3×3×3 k-mesh, bands at 2 k-points): 12 s on 16 vCPUs (AMD EPYC).", "HSE06 single point, 3 runs (4 k-points, cell with vacuum): from 5.1 min (28 atoms) to 14 min (42 atoms) on 16 vCPUs (AMD EPYC), summing to 25 min.", "Together these used 11 vCPU-hours.", "These runs were for 3 cuts of its faces together."]}}